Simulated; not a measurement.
{"formula": "CaIrO3", "space_group": "Pnma", "property": "plasma frequency and Fermi velocity", "method": {"name": "r²SCAN", "program": "The DFT code and BoltzTraP2 26.3.1", "known_error": "In our tests on 28 metals, its plasma frequencies missed the measured ones by 13% in the median and were mostly too high, most of all in the magnets Fe and FeSn, at 1.7 and 2.6 times the measured."}, "notes": ["BoltzTraP2 interpolated the bands from 2700 irreducible k-points. The sums over the Fermi surface are at 300 K, without spin–orbit coupling. The plasma frequency is Drude's, unscreened. All electrons are taken to have one mean free path λ, which isn't calculated. Correlations that make electrons heavier are left out.", "These are the figures of the magnetic order that is given, and can change much with that order.", "The remaining notes are on the crystal's structure and ground state.", "A real form can lie above another if it is made at high pressure or temperature. DFT can also misrank two forms, as r²SCAN puts rutile above anatase, and hcp Co above bcc.", "Without a U, r²SCAN can turn an insulating oxide or halide with moments into a metal.", "r²SCAN can give a metal moments that are too large, or that the real one lacks, and can choose the wrong order."], "caution": "Some of these results are doubtful; see the notes after them.", "values": {"plasma_frequency_eV": 1.93, "rms_fermi_velocity_1e5_m_per_s": 2.24, "resistivity_times_mean_free_path_1e-16_ohm_m2": 32.5, "lowest_plasma_frequency_eV": 1.67, "highest_plasma_frequency_eV": 2.13, "resistivity_times_mean_free_path_along_best_axis_1e-16_ohm_m2": 26.9, "resistivity_times_mean_free_path_along_worst_axis_1e-16_ohm_m2": 41.8, "spin_polarisation_of_current_percent": -98}, "structure": {"cell": {"a": 5.632, "b": 7.657, "c": 5.296}, "sites": [["Ca", "4c", 0.0653, 0.25, 0.4797], ["Ir", "4a", 0, 0, 0], ["O", "4c", 0.4593, 0.25, 0.6083], ["O", "8d", 0.1965, 0.5531, 0.6899]], "relaxed_in": "r²SCAN", "starting_structure": "a calculated one from the Materials Project"}, "ground_state": {"method": "r²SCAN", "program": "dft", "energy_above_hull_meV_per_atom": 39, "magnetic_order": "ferromagnetic"}, "notes_on_the_results": {"notes": ["The plasma frequency is 2.13 eV along a, 1.96 along c and 1.67 along b, with a root mean square of 1.93.", "The resistivity times λ is 26.9 × 10⁻¹⁶ Ω m² along a, 32.0 along c and 41.8 along b, with a harmonic mean of 32.5.", "The mean plasma frequency is 0.21 eV for the majority spin and 1.92 eV for the minority spin, which add in squares. In these sums the two spins have 0.02 and 0.31 states per eV and atom, with root-mean-square velocities of 1.01 and 2.29 × 10⁵ m/s. With one relaxation time, the current's spin polarisation is 98%, in favour of the minority spin.", "These figures aren't quite converged: between the two densest k-meshes that were used, the lowest, the middle and the highest plasma frequency differ by 0.03, 0.09 and 0.11 eV, and their root mean square by 4%.", "The remaining notes are on the crystal's structure and ground state.", "The crystal lies 39 meV per atom above another structure of this formula, a measured one (COD 9010357) in space group Cmcm.", "The moments vanish in a run with spin–orbit coupling, so the magnetic order that is given may exist only without it."]}, "run_times": {"this_property": ["r²SCAN single point with band energies, 16 runs (20 atoms, 512 k-points, spin-polarised): from 50 s (bands at 160 k-points) to 3.6 min (bands at 450 k-points) on 16 vCPUs, summing to 22 min.", "BoltzTraP2, band interpolation and Boltzmann transport, 5 runs (20 atoms, 17 bands): from 3 s (70 irreducible k-points) to 43 s (2,700 irreducible k-points) on 4 vCPUs (Intel Xeon), summing to 62 s.", "Together these used 5.9 vCPU-hours."]}}